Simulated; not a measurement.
{"formula": "Sr2Rh4Sb3As", "space_group": "P-4m2", "property": "relaxed structure and formation energy", "method": {"name": "r²SCAN", "program": "dft", "known_error": "On compounds other than oxides and halides in our tests, it missed measured formation enthalpies by 0.06 eV per atom and volumes by 1.6% on average. Its competing phases and elements may have used any of our builds. Put on one zero, their energies agreed within 0.13 meV per atom in nine of ten, but about one magnetic run in fifty ended in another state."}, "notes": ["A learned potential took the relaxation's first steps, and DFT finished it. No distortion of lower symmetry was looked for, except any that an order of spins or orbitals brings, so the crystal may be unstable against one.", "The values with spin–orbit coupling rest on a further run, with no atom moved and the spins started along c. All the others leave it out.", "The hull is built from a list of measured and predicted phases of these elements, in the same method. Most of those were relaxed by a learned potential and then loosely by DFT, which in a few left the potential's cell as it was.", "In our tests the cohesive energies of 22 transition metals missed by 0.4 eV per atom on average, and a compound carries its elements' errors in proportion.", "The states at the Fermi level are averaged over about 0.1 eV.", "A label such as Rh1 counts that element's sites, in the structure's order.", "Our list of phases has no other structure of this formula, so none was compared."], "caution": "Some of these results are doubtful; see the notes after them.", "structure": {"cell": {"a": 4.537, "c": 10.393}, "sites": [["Sr", "2g", 0, 0.5, 0.2577], ["Rh", "1a", 0, 0, 0], ["Rh", "1b", 0.5, 0.5, 0], ["Rh", "2g", 0, 0.5, 0.6147], ["Sb", "1c", 0.5, 0.5, 0.5], ["Sb", "2g", 0, 0.5, 0.8688], ["As", "1d", 0, 0, 0.5]], "relaxed_in": "r²SCAN", "before_relaxation": {"source": "a calculated one from the Alexandria database", "space_group": "P-4m2", "cell": {"a": 4.517, "c": 10.664}, "sites": [["Sr", "2g", 0, 0.5, 0.2585], ["Rh", "1a", 0, 0, 0], ["Rh", "1b", 0.5, 0.5, 0], ["Rh", "2g", 0, 0.5, 0.6193], ["Sb", "1c", 0.5, 0.5, 0.5], ["Sb", "2g", 0, 0.5, 0.8673], ["As", "1d", 0, 0, 0.5]]}}, "values": {"formation_energy_eV_per_atom": -0.788, "energy_above_hull_meV_per_atom": 23, "cohesive_energy_eV_per_atom": 4.37, "band_gap_eV": 0.0, "states_at_fermi_level_per_eV_per_atom": 0.49, "unenhanced_sommerfeld_coefficient_mJ_per_K2_per_mol_of_atoms": 1.16, "density_g_per_cm3": 7.97, "volume_Å3_per_atom": 21.39, "magnetic_order": "antiferromagnetic", "kind_of_order_is_decided_in_this_method": false, "net_moment_μB_per_formula_unit": 0.0, "formation_energy_with_spin_orbit_eV_per_atom": -0.784, "band_gap_with_spin_orbit_eV": 0.0, "states_at_fermi_level_with_spin_orbit_per_eV_per_atom": 0.49, "dimensions_of_bonding": 3, "is_polar": false, "nearest_neighbours_Å": {"Rh–As": 2.56, "Rh–Sb": 2.56, "Sr–Sb": 3.39}, "neighbours": {"Sr": "6 Sb (2 at 3.39 and 4 at 3.47 Å), 2 As at 3.39 Å and 8 Rh (4 at 3.47 and 4 at 3.51 Å) [1 more Sb at 4.04 Å]", "Rh1 and Rh2": "4 Sb at 2.65 Å, 4 Rh at 3.21 Å and 4 Sr at 3.51 Å", "Rh3": "3 Sb (2 at 2.56 and 1 at 2.64 Å), 2 As at 2.56 Å and 4 Sr at 3.47 Å", "Sb1": "4 Rh at 2.56 Å and 4 Sr at 3.39 Å", "Sb2": "5 Rh (1 at 2.64 and 4 at 2.65 Å) and 4 Sr at 3.47 Å [1 more Sr at 4.04 Å]", "As": "4 Rh at 2.56 Å and 4 Sr at 3.39 Å [distorted AsRh₄Sr₄ triangular dodecahedron]"}, "lowest_mixture_of_other_formulas": [{"formula": "SrRh2Sb2", "space_group": "P4/nmm", "share_of_atoms": 0.75, "formation_energy_eV_per_atom": -0.785, "structure_is_from": "OQMD"}, {"formula": "SrRh2As2", "space_group": "I4/mmm", "share_of_atoms": 0.25, "formation_energy_eV_per_atom": -0.89, "structure_is_from": "the Materials Project"}], "energy_above_that_mixture_meV_per_atom": 23}, "notes_on_the_results": {"notes": ["The formation energy is relative to fcc Sr (ferromagnetic in r²SCAN, unlike the real metal; the moments lower that metal by about 8 meV per Sr atom), fcc Rh, rhombohedral Sb and black As (not its usual form).", "The magnetic order is undecided, since the lowest states are too close to rank with confidence. DFT often gives a metal weak moments that the real one lacks, so this one's may not be real."]}, "run_times": {"relaxation_and_ground_state": ["The learned potential PET-MAD, first guess at the structure, which DFT may not use (10 atoms): 11 s on 4 vCPUs (AMD EPYC).", "r²SCAN single point, 6 runs: from 12 s (10 atoms, 144 k-points, light settings) to 82 s (20 atoms, 72 k-points, spin-polarised, light settings) on 4 vCPUs (AMD EPYC), summing to 3.7 min.", "r²SCAN single point, 9 runs (spin-polarised): from 21 s (10 atoms, 432 k-points) to 54 s (40 atoms, 36 k-points, light settings) on 16 vCPUs, summing to 5.7 min.", "r²SCAN relaxation, 4 runs (spin-polarised, 5 steps): from 19 s (10 atoms, 192 k-points) to 65 s (20 atoms, 256 k-points) on 16 vCPUs (AMD EPYC), summing to 2.6 min.", "r²SCAN single point with band energies (20 atoms, 256 k-points, bands at 75 k-points, spin-polarised): 73 s on 16 vCPUs (AMD EPYC).", "r²SCAN single point with density of states, 2 runs (20 atoms, 50 k-points, 400-point k-mesh for the density of states, spin-polarised): 37 to 45 s each on 16 vCPUs (AMD EPYC).", "r²SCAN+SOC single point with density of states (20 atoms, 50 k-points, 400-point k-mesh for the density of states): 98 s on 16 vCPUs (AMD EPYC).", "Together these used 3.6 vCPU-hours."]}}